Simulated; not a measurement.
{"formula": "Sc4NiRu2Zn", "space_group": "R-3m", "property": "relaxed structure and formation energy", "method": {"name": "r²SCAN", "program": "dft", "known_error": "On alloys and other crystals with few anions or none in our tests, it missed measured formation enthalpies by 0.05 eV per atom and volumes by 1.5% on average. Its competing phases and elements may have used any of our builds. Put on one zero, their energies agreed within 0.13 meV per atom in nine of ten, but about one magnetic run in fifty ended in another state."}, "notes": ["A learned potential took the relaxation's first steps, and DFT finished it. No distortion of lower symmetry was looked for, except any that an order of spins or orbitals brings, so the crystal may be unstable against one.", "The hull is built from a list of measured and predicted phases of these elements, in the same method. Most of those were relaxed by a learned potential and then loosely by DFT, which in a few left the potential's cell as it was.", "In our tests the cohesive energies of 22 transition metals missed by 0.4 eV per atom on average, and a compound carries its elements' errors in proportion.", "The states at the Fermi level are averaged over about 0.1 eV.", "A label such as Sc1 counts that element's sites, in the structure's order.", "Our list of phases has no other structure of this formula, so none was compared."], "values": {"formation_energy_eV_per_atom": -0.546, "energy_above_hull_meV_per_atom": 26, "cohesive_energy_eV_per_atom": 4.9, "band_gap_eV": 0.0, "states_at_fermi_level_per_eV_per_atom": 0.56, "unenhanced_sommerfeld_coefficient_mJ_per_K2_per_mol_of_atoms": 1.32, "density_g_per_cm3": 6.35, "volume_Å3_per_atom": 16.54, "magnetic_order": "none", "dimensions_of_bonding": 3, "is_polar": false, "nearest_neighbours_Å": {"Sc–Ni": 2.72, "Sc–Ru": 2.74, "Sc–Zn": 2.8}, "neighbours": {"Sc1": "1 Ni at 2.72 Å, 4 Ru (3 at 2.75 and 1 at 2.84 Å), 3 Zn at 2.80 Å and 6 Sc (3 at 3.20 and 3 at 3.29 Å)", "Sc2": "4 Ru (1 at 2.74 and 3 at 2.80 Å), 3 Ni at 2.76 Å, 1 Zn at 2.84 Å and 6 Sc (3 at 3.15 and 3 at 3.20 Å)", "Ni": "8 Sc (2 at 2.72 and 6 at 2.76 Å) and 6 Ru at 3.22 Å", "Ru": "8 Sc at 2.74 to 2.84 Å, 3 Zn at 3.20 Å and 3 Ni at 3.22 Å", "Zn": "8 Sc (6 at 2.80 and 2 at 2.84 Å) and 6 Ru at 3.20 Å"}, "lowest_mixture_of_other_formulas": [{"formula": "Sc2NiRu", "space_group": "P4/mmm", "share_of_atoms": 0.5, "formation_energy_eV_per_atom": -0.584, "structure_is_from": "OQMD"}, {"formula": "Sc2RuZn", "space_group": "P4/mmm", "share_of_atoms": 0.5, "formation_energy_eV_per_atom": -0.561, "structure_is_by_analogy": true}], "energy_above_that_mixture_meV_per_atom": 26}, "structure": {"cell": {"a": 4.535, "c": 22.279}, "sites": [["Sc", "6c", 0, 0, 0.1219], ["Sc", "6c", 0, 0, 0.3727], ["Ni", "3a", 0, 0, 0], ["Ru", "6c", 0, 0, 0.2496], ["Zn", "3b", 0, 0, 0.5]], "relaxed_in": "r²SCAN", "before_relaxation": {"source": "a calculated one from the Alexandria database", "space_group": "R-3m", "cell": {"a": 4.569, "c": 22.411}, "sites": [["Sc", "6c", 0, 0, 0.1218], ["Sc", "6c", 0, 0, 0.3726], ["Ni", "3a", 0, 0, 0], ["Ru", "6c", 0, 0, 0.2493], ["Zn", "3b", 0, 0, 0.5]]}}, "notes_on_the_results": {"notes": ["The formation energy is relative to hcp Sc (ferromagnetic in r²SCAN, unlike the real metal; the moments lower that metal by about 40 meV per Sc atom), ferromagnetic fcc Ni, hcp Ru and hcp Zn.", "No lower state came from starting with parallel spins."]}, "run_times": {"relaxation_and_ground_state": ["The learned potential PET-OMat, first guess at the structure, which DFT may not use (8 atoms): 11 s on 4 vCPUs (AMD EPYC).", "r²SCAN single point, 5 runs (8 atoms): from 8 s (256 k-points, light settings) to 16 s (256 k-points, spin-polarised, light settings) on 4 vCPUs (AMD EPYC), summing to 67 s.", "r²SCAN relaxation (8 atoms, 256 k-points, 5 steps): 12 s on 4 vCPUs (AMD EPYC).", "r²SCAN single point with band energies (8 atoms, 392 k-points, bands at 180 k-points): 9 s on 16 vCPUs (AMD EPYC).", "Together these used 8.4 vCPU-minutes."]}}